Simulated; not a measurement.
{"formula": "Y2AuZn", "space_group": "Pm", "property": "plasma frequency and Fermi velocity", "method": {"name": "r²SCAN", "program": "The DFT code and BoltzTraP2 26.3.1", "known_error": "In our tests on 28 metals, its plasma frequencies missed the measured ones by 13% in the median and were mostly too high, most of all in the magnets Fe and FeSn, at 1.7 and 2.6 times the measured."}, "notes": ["BoltzTraP2 interpolated the bands from 1584 irreducible k-points. The sums over the Fermi surface are at 300 K, without spin–orbit coupling. The plasma frequency is Drude's, unscreened. All electrons are taken to have one mean free path λ, which isn't calculated. Correlations that make electrons heavier are left out."], "values": {"plasma_frequency_eV": 3.21, "rms_fermi_velocity_1e5_m_per_s": 3.72, "resistivity_times_mean_free_path_1e-16_ohm_m2": 19.2, "lowest_plasma_frequency_eV": 2.18, "highest_plasma_frequency_eV": 4.17, "resistivity_times_mean_free_path_along_best_axis_1e-16_ohm_m2": 11.9, "resistivity_times_mean_free_path_along_worst_axis_1e-16_ohm_m2": 38.0}, "structure": {"cell": {"a": 3.748, "b": 4.588, "c": 5.617, "beta": 103.29}, "sites": [["Y", "1a", 0, 0, 0], ["Y", "1b", 0.236, 0.5, 0.5623], ["Au", "1a", 0.6829, 0, 0.435], ["Zn", "1b", 0.5533, 0.5, 0.1179]], "relaxed_in": "r²SCAN", "starting_structure": "a calculated one from the Alexandria database"}, "ground_state": {"method": "r²SCAN", "program": "dft", "energy_above_hull_meV_per_atom": 20, "magnetic_order": "none"}, "notes_on_the_results": {"notes": ["The plasma frequency is 4.17 eV at 6° from the normal to the bc plane, 2.95 along b and 2.18 at 6° from c, with a root mean square of 3.21. On their own k-mesh, these sums have 0.67 states per eV and atom at the Fermi level.", "The resistivity times λ is 11.9 × 10⁻¹⁶ Ω m² at 5° from a, 21.6 along b and 38.0 at 5° from the normal to the ab plane, with a harmonic mean of 19.2."]}, "run_times": {"this_property": ["r²SCAN single point with band energies, 3 runs (4 atoms, 504 k-points): from 32 s (bands at 234 k-points) to 45 s (bands at 320 k-points) on 4 vCPUs (Intel Xeon), summing to 1.9 min.", "r²SCAN single point with band energies, 2 runs (4 atoms, 504 k-points): 22 s (bands at 604 k-points) and 38 s (bands at 1,584 k-points) on 16 vCPUs (Intel Xeon).", "BoltzTraP2, band interpolation and Boltzmann transport, 3 runs (4 atoms, 5 bands): from 3 s (234 irreducible k-points) to 12 s (1,584 irreducible k-points) on 4 vCPUs (AMD EPYC), summing to 20 s.", "Together these used 25 vCPU-minutes."]}}